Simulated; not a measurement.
{"formula": "Na4LiPu3O12", "space_group": "Im-3m", "property": "relaxed structure and formation energy", "method": {"name": "r²SCAN", "program": "dft", "known_error": "On compounds of Pa to Cm in our tests, with or without rVV10, it missed over 50 measured formation enthalpies by 0.07 to 0.08 eV per atom and 147 volumes by 2.2% on average."}, "notes": ["A learned potential took the relaxation's first steps, and DFT finished it. No distortion of lower symmetry was looked for, except any that an order of spins or orbitals brings, so the crystal may be unstable against one.", "The values with spin–orbit coupling rest on a further run, with no atom moved and the spins started along c. All the others leave it out. With Pa to Cm we haven't tested the coupling's effect on the formation energy against measurement, and it can differ much between functionals and between programs.", "The hull is built from a list of measured and predicted phases of these elements, in the same method. Most of those were relaxed by a learned potential and then loosely by DFT, which in a few left the potential's cell as it was.", "In our tests the cohesive energies of Th to Cm missed by up to 1 eV per atom.", "The density takes Pu's mass number as 244.", "A label such as O1 counts that element's sites, in the structure's order.", "The formation energy is relative to bcc Na, bcc Li, distorted δ-Pu (not its usual form, antiferromagnetic in r²SCAN, unlike the real metal) and O₂ molecules.", "Our list of phases has no other structure of this formula, so none was compared.", "A partly filled 5f shell has several states in r²SCAN, and a calculation can end in one that is up to 0.1 eV per atom above the lowest, with another gap and another ranking of the magnetic orders.", "The moments on plutonium are the spins alone, without the orbital moment, which opposes the spin and is usually as large or larger. The real moments on plutonium, and their order, may be quite different, or they may vanish.", "Plutonium has no stable isotope, so this crystal is radioactive.", "Its two gaps alone don't show whether spin–orbit coupling has inverted the bands.", "With spin–orbit coupling a gap in r²SCAN is usually too narrow, unless the bands are inverted, so it needn't be nearer the real one than the gap without.", "r²SCAN can choose the wrong magnetic order, or give one to a crystal that really has none."], "values": {"formation_energy_eV_per_atom": -2.354, "energy_above_hull_meV_per_atom": 106, "cohesive_energy_eV_per_atom": 4.84, "band_gap_eV": 0.21, "density_g_per_cm3": 5.89, "volume_Å3_per_atom": 14.42, "magnetic_order": "ferrimagnetic", "kind_of_order_is_decided_in_this_method": true, "net_moment_μB_per_formula_unit": 3.0, "formation_energy_with_spin_orbit_eV_per_atom": -2.434, "band_gap_with_spin_orbit_eV": 0.1, "dimensions_of_bonding": 3, "is_polar": false, "nearest_neighbours_Å": {"Pu–O": 1.88, "Li–O": 2.29, "Na–O": 2.94}, "neighbours": {"Na": "12 O (6 at 2.94 and 6 at 2.95 Å) [NaO₁₂ cuboctahedron]", "Li": "6 O at 2.29 Å [LiO₆ octahedron]", "Pu": "6 O (2 at 1.88 and 4 at 2.08 Å) [PuO₆ octahedron, uneven bonds]", "O1": "2 Pu at 2.08 Å (180° apart) and 4 Na at 2.94 Å", "O2": "1 Pu at 1.88 Å, 1 Li at 2.29 Å and 4 Na at 2.95 Å"}, "shortest_distances_of_other_pairs_Å": {"Na–Li": 3.6, "Na–Pu": 3.6}, "lowest_mixture_of_other_formulas": [{"formula": "Na2Pu2O7", "space_group": "P2_1/m", "share_of_atoms": 0.44, "formation_energy_eV_per_atom": -2.595, "structure_is_by_analogy": true}, {"formula": "Na2PuO4", "space_group": "Pbam", "share_of_atoms": 0.42, "formation_energy_eV_per_atom": -2.465, "structure_is_by_analogy": true}, {"formula": "Li5PuO6", "space_group": "C2/m", "share_of_atoms": 0.12, "formation_energy_eV_per_atom": -2.358, "structure_is_from": "Alexandria"}, {"formula": "O2", "space_group": "C2/m", "share_of_atoms": 0.02, "formation_energy_eV_per_atom": -0.028, "structure_is_from": "the Materials Project"}], "energy_above_that_mixture_meV_per_atom": 106}, "structure": {"cell": {"a": 8.325}, "sites": [["Na", "8c", 0.25, 0.25, 0.25], ["Li", "2a", 0, 0, 0], ["Pu", "6b", 0, 0.5, 0.5], ["O", "12d", 0.25, 0, 0.5], ["O", "12e", 0.2747, 0, 0]], "relaxed_in": "r²SCAN", "before_relaxation": {"source": "a calculated one from the Alexandria database", "space_group": "Im-3m", "cell": {"a": 8.382}, "sites": [["Na", "8c", 0.25, 0.25, 0.25], ["Li", "2a", 0, 0, 0], ["Pu", "6b", 0, 0.5, 0.5], ["O", "12d", 0.25, 0, 0.5], ["O", "12e", 0.273, 0, 0]]}}, "notes_on_the_results": {"notes": ["Through its 12 O, Na shares faces with 6 Na, 2 Li and 6 Pu, and corners with 12 Na. Through its 6 O, Li shares faces with 8 Na, and corners with 6 Pu. Through its 6 O, Pu shares faces with 8 Na, and corners with 2 Li and 4 Pu (Pu–O–Pu 180°).", "In its magnetic order, a distortion shifts atoms by up to 0.06 Å, which is averaged out in the structure that is given. Before that averaging, 2/3 of Pu has 6 O (2 at 1.87, 2 at 2.08 and 2 at 2.14 Å) and 1/3 has 6 O (2 at 1.88 and 4 at 2.03 Å).", "Whether the band gap is direct is left open, since the calculated cell is nearly 4 copies of a smaller one, whose bands it folds together. r²SCAN puts the filled 5f levels of plutonium too high and the empty ones too low, so the real gap may be much wider than r²SCAN's, as it was by 1.5 to 2 eV in our tests of three dioxides."]}, "run_times": {"relaxation_and_ground_state": ["The learned potential PET-OMat, first guess at the structure, which DFT may not use (20 atoms): 12 s on 4 vCPUs (AMD EPYC).", "r²SCAN single point, 14 runs: from 16 s (20 atoms, 4×4×4 k-mesh, light settings) to 4.1 min (20 atoms, 4×4×4 k-mesh, spin-polarised, light settings) on 4 vCPUs (Intel Xeon), summing to 14 min.", "r²SCAN single point, 19 runs (spin-polarised): from 15 s (20 atoms, 7×7×7 k-mesh) to 6.8 min (40 atoms, 256 k-points) on 16 vCPUs (Intel Xeon), summing to 29 min.", "r²SCAN relaxation, 8 runs (spin-polarised): from 26 s (20 atoms, 5×5×5 k-mesh, 2 steps) to 39 min (40 atoms, 96 k-points, 28 steps) on 16 vCPUs (Intel Xeon), summing to 80 min.", "r²SCAN single point with band energies, 2 runs (20 atoms, 8×8×8 k-mesh, spin-polarised): 60 s (bands at 15 k-points) and 67 s (bands at 59 k-points) on 16 vCPUs (Intel Xeon).", "r²SCAN single point with band energies (20 atoms, 45 k-points, bands at 11 k-points, spin-polarised): 40 s on 4 vCPUs (Intel Xeon).", "r²SCAN+SOC single point with band energies, 2 runs (20 atoms, 45 k-points): 76 s (bands at 11 k-points) and 6.5 min (with a search for the band edges over many further k-points) on 16 vCPUs (Intel Xeon).", "Together these used 33 vCPU-hours."]}}